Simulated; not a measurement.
{"material": "amorphous Zr₃₆Al₂₆La₂₆Ti₁₂ oxide", "nominal_atomic_percent": {"Al": 9.49, "La": 9.49, "O": 63.5, "Ti": 4.38, "Zr": 13.14}, "how_its_cells_were_made": "The learned potential PET-MAD-S 1.6 cooled 6 melts of about 100 atoms (starting temperature 4000 to 4400 K) at 87 to 96 K/ps, with its pressure corrected to DFT's, to 45% of their starting temperature, and then to 300 K in a few ps. VASP, in r²SCAN+rVV10 without spin, then relaxed each glass's atoms and volume at 0 K. Springs kept the hot anions from pairing. So fast a quench leaves more disorder than a real glass has, and the composition may really crystallise or unmix.", "cell": "Number 2 of 6. One cell's values scatter about the glass's.", "atoms_in_the_cell": {"Al": 9, "La": 9, "O": 63, "Ti": 5, "Zr": 13}, "structure": {"method": "A learned potential's quench, last relaxed in r²SCAN+rVV10 by our DFT code.", "cubic_cell_side_angstrom": 10.859, "positions_angstrom": {"Al": [[2.75, 9.0, 6.57], [6.31, 3.23, 5.27], [0.01, 7.98, 5.57], [7.59, 8.16, 3.69], [2.62, 4.69, 10.05], [4.22, 9.27, 9.26], [7.88, 2.69, 8.3], [6.92, 10.6, 9.19], [9.17, 9.91, 5.73]], "La": [[5.68, 3.02, 10.68], [10.72, 10.35, 2.44], [4.05, 2.1, 3.39], [10.63, 10.27, 8.78], [2.34, 8.22, 0.73], [10.49, 2.83, 10.73], [9.94, 5.96, 2.09], [6.02, 10.78, 6.04], [3.4, 3.19, 7.22]], "O": [[8.89, 6.14, 7.05], [2.24, 1.81, 4.8], [4.58, 7.74, 10.14], [8.31, 4.03, 1.04], [9.51, 10.36, 0.08], [7.12, 4.09, 9.03], [10.03, 0.5, 6.56], [3.14, 10.14, 10.3], [8.08, 0.2, 4.92], [3.86, 2.11, 9.37], [0.49, 6.1, 8.11], [5.34, 10.7, 3.58], [0.92, 0.97, 10.21], [5.91, 7.58, 3.41], [9.14, 7.84, 9.56], [7.81, 8.66, 5.4], [1.82, 1.59, 1.98], [0.93, 8.45, 9.69], [3.96, 4.95, 8.98], [9.85, 1.81, 1.99], [6.73, 6.88, 8.89], [2.42, 4.18, 3.5], [1.16, 2.18, 7.23], [7.91, 9.92, 7.89], [7.07, 1.63, 1.55], [9.78, 3.65, 6.12], [1.41, 3.74, 9.25], [7.19, 1.45, 9.35], [3.21, 3.82, 0.64], [9.64, 3.81, 3.62], [6.91, 9.74, 10.75], [10.35, 9.27, 4.47], [10.28, 8.19, 1.32], [1.7, 10.36, 6.94], [8.31, 6.54, 3.72], [5.36, 10.28, 8.44], [6.97, 4.82, 5.69], [0.65, 4.14, 1.62], [4.99, 2.11, 5.72], [7.42, 2.31, 6.63], [1.64, 4.51, 6.19], [5.19, 4.16, 4.06], [2.25, 9.42, 2.79], [9.85, 5.46, 10.45], [10.75, 1.25, 4.33], [1.4, 6.45, 2.75], [6.01, 7.28, 6.53], [7.88, 9.38, 2.39], [3.56, 8.26, 7.93], [3.8, 6.37, 1.64], [4.77, 9.06, 1.59], [4.15, 5.47, 6.42], [6.0, 5.31, 0.28], [7.69, 7.1, 0.88], [10.73, 6.34, 4.91], [1.68, 6.05, 10.76], [1.71, 7.8, 5.85], [3.98, 9.6, 5.5], [9.93, 8.65, 6.9], [4.57, 1.13, 1.16], [9.59, 2.94, 8.62], [7.41, 2.6, 4.02], [3.64, 6.99, 4.32]], "Ti": [[2.36, 5.11, 1.87], [0.1, 6.82, 9.63], [8.31, 2.77, 2.31], [1.04, 0.94, 5.98], [8.73, 8.77, 0.37]], "Zr": [[8.91, 5.29, 5.26], [1.97, 5.95, 4.82], [7.91, 7.82, 7.43], [0.2, 4.11, 7.61], [5.56, 7.13, 1.04], [9.0, 1.95, 5.23], [5.4, 6.03, 4.9], [4.02, 8.94, 3.57], [6.21, 10.63, 1.7], [0.78, 2.76, 3.21], [4.81, 6.6, 8.11], [7.8, 5.67, 10.15], [2.83, 1.2, 10.8]]}}, "density": {"method": "The volume that VASP's r²SCAN+rVV10 gave after the learned potential's quench.", "known_error": "It was 4% from the measured density (root mean square) in 45 oxide glasses and dense films.", "g_per_cm3": 5.09}, "thermal_conductivity": {"method": "Calculated by the harmonic theory of Allen and Feldman, in r²SCAN+rVV10 without spin, by our plane-wave PAW DFT code. That relaxed the cell's atoms again at its volume, to 0.003 eV/Å, and found its force constants by perturbation theory, at 500 eV and Γ. They were interpolated to 4×4×4 wavevectors, with the long-ranged forces of the Born charges. A mode's diffusivity sums its couplings to the others by the heat flux, and we gave that sum's delta function a Gaussian's standard deviation of 1.2 meV, which is four spacings of the lower half of the modes. The modes have Bose–Einstein statistics, and the structure is frozen at every temperature. Anharmonicity, the long free paths of sound waves, any electrons' heat and a film's interfaces are left out.", "known_error": "It usually reads low, and it failed its check on films. For about 55 bulk oxide glasses at room temperature, it gave a median 0.8 of the measured value, and 0.65 to 1.1 for eight in ten. About a quarter of those were measured as diffusivities, which we multiplied by our own heat capacities. For 19 oxide and nitride films the median was 0.8 too, but that range was 0.5 to 1.6, and it predicted the changes between one laboratory's films no better than assuming none. In–Zn and In–Ga–Zn oxides read 0.45 to 0.75, and no oxide of Hf or Zr could be checked. Other temperatures are nearly unchecked, and the cold values can be much lower still, as Si₃N₄'s was at 100 K.", "cautions": ["Some of these results are doubtful; see the notes after them."], "at_300_k_w_per_m_k": 0.943, "along_x_y_and_z_at_300_k_w_per_m_k": [1.0, 0.962, 0.867], "by_temperature_w_per_m_k": {"100 K": 0.442, "150 K": 0.633, "200 K": 0.772, "250 K": 0.872, "300 K": 0.943, "400 K": 1.03, "500 K": 1.08, "600 K": 1.11}, "notes_on_the_results": {"cautions": ["In this cell, some interpolated modes away from Γ are imaginary, and are left out."]}}, "dielectric_response": {"method": "Perturbation theory in r²SCAN+rVV10 by our DFT code, on a shifted 2×2×2 mesh, with the ions' part from the harmonic modes at Γ. One soft mode can dominate that part in a cell.", "known_error": "These weren't themselves checked against measurements. In 356 oxide cells both constants were a median 2% above those of a method in VASP, whose static constant erred by about 25% against measured oxides. That one was 1.6 to 1.8 times too high for five of nine films with much La or Zr, and only 0.4 to 0.6 of the four highest measured constants, those of Nb₂O₅, SrTa₂O₆, LaLuO₃ and a bismuth borate.", "electronic_dielectric_constant": 4.23, "static_dielectric_constant": 24.4, "mean_born_charges_e": {"Al": 2.89, "La": 4.26, "O": -2.42, "Ti": 4.5, "Zr": 5.07}}, "run_times": ["r²SCAN+rVV10 relaxation, perturbation theory with a field and Allen–Feldman sums in our DFT code (99 atoms): 535 s on 16 vCPUs (AMD EPYC)."]}